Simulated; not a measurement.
{"formula": "CaPbGeBr6", "space_group": "P-31c", "property": "orbital make-up of the electronic states", "method": {"name": "r²SCAN+rVV10, with Löwdin's projections of the states", "program": "our DFT code", "known_error": "In our tests on 61 crystals, our DFT code and VASP agreed within 0.05 eV on a centre and 1 point on a share nine times in ten, but another choice of orbitals often changes a share by 10 to 60% of itself, and typically moves a centre by 0.1 eV, or by 0.3 for an early metal's d and 0.7 for a metal's p."}, "notes": ["Our DFT code projects the states on free atoms' orbitals, made orthogonal by Löwdin's method, and our own script averages over energy, so counts and shares are approximate.", "A shell's centre is the mean energy of the middle 80% of its filled states, over all its element's atoms, and its marks are the means around their 10% and 90% points. Its count includes its share of the bonds, so a formally empty shell has one too.", "Energies are from the valence-band top, and states are counted down to −17 eV. A shell may have gaps between its marks, so its centre is a mean and needn't be a level. Weight in a distant band can pull a mark far out, and the centre too.", "The shares of the highest filled and the lowest empty state are means over any states that are degenerate with them. Those within 0.3 eV can differ, since a flatter band nearby can outweigh that state.", "The rest of the states lies in shells that aren't named, such as most elements' outer s, or in no orbital, as between the atoms. Most metals' empty p shells aren't projected on, so their neighbours' counts and shares take in part of that weight.", "The empty d shell of Ca is projected on for the shares, and not for the counts.", "The d shell of Ca is wide enough to take in part of the neighbours' states, so its weight in the filled states can be too high.", "These states are calculated without spin–orbit coupling, which would split Br 4p and Pb 6p.", "The remaining notes are on the crystal's structure and ground state.", "Without spin–orbit coupling, the gap in r²SCAN+rVV10 of a halide of Tl or Pb is typically about 10% too narrow.", "With spin–orbit coupling a gap in r²SCAN+rVV10 is usually too narrow, so it needn't be nearer the real one than the gap without."], "structure": {"cell": {"a": 7.202, "c": 13.022}, "sites": [["Ca", "2c", "1/3", "2/3", 0.25], ["Pb", "2b", 0, 0, 0], ["Ge", "2d", "2/3", "1/3", 0.25], ["Br", "12i", 0.0091, 0.356, 0.6269]], "relaxed_in": "r²SCAN+rVV10", "starting_structure": "a calculated one from the Alexandria database"}, "values": {"filled_shells": {"Pb 6s": {"electrons_per_atom": 2.0, "centre_eV": -7.24, "lower_mark_eV": -8.7, "upper_mark_eV": -1.6}, "Pb 6p": {"electrons_per_atom": 1.3, "centre_eV": null, "lower_mark_eV": null, "upper_mark_eV": -2.3}, "Ge 4s": {"electrons_per_atom": 2.0, "centre_eV": -6.35, "lower_mark_eV": -9.4, "upper_mark_eV": -0.6}, "Ge 4p": {"electrons_per_atom": 1.6, "centre_eV": null, "lower_mark_eV": null, "upper_mark_eV": -2.7}, "Br 4p": {"electrons_per_atom": 5.5, "centre_eV": -2.4, "lower_mark_eV": -3.9, "upper_mark_eV": -1.3}}, "shares_within_0.3_eV_of_the_valence_band_top_percent": {"Br 4p": 68, "Ge 4s": 21, "Pb 6s": 7, "Ca 3d": 2, "Pb 6p": 1, "Ge 4p": 1, "the rest": 1}, "shares_within_0.3_eV_of_the_conduction_band_bottom_percent": {"Pb 6p": 43, "Ge 4p": 33, "Br 4p": 10, "Ca 3d": 1, "the rest": 13}, "shares_of_the_highest_filled_state_percent": {"Br 4p": 69, "Ge 4s": 21, "Pb 6s": 8, "Ca 3d": 2, "the rest": 1}, "shares_of_the_lowest_empty_state_percent": {"Pb 6p": 46, "Ge 4p": 34, "Br 4p": 8, "Ca 3d": 1, "the rest": 11}}, "ground_state": {"method": "r²SCAN+rVV10", "program": "our DFT code", "energy_above_hull_meV_per_atom": 30, "magnetic_order": "none"}, "notes_on_the_results": {"notes": ["Part of Pb 6p lies far down, among the s bands, which pull its lower mark down to −14.7 eV, and can pull its centre too, which comes out at −4.65 eV, so neither is given as a value.", "Part of Ge 4p lies far down, among the s bands, which pull its lower mark down to −14.4 eV, and can pull its centre too, which comes out at −4.66 eV, so neither is given as a value."]}, "run_times": {"this_property": ["Our DFT code, r²SCAN+rVV10 single point with density of states, 2 runs (18 atoms, 48 k-points, 405-point k-mesh for the density of states): 15 to 37 s each on 16 vCPUs.", "Of these, the runs added for the analysis of the shells (methods run: r²SCAN+rVV10) used 9.9 vCPU-minutes.", "Of these, the runs added for the analysis of the band edges (methods run: r²SCAN+rVV10) used 4.0 vCPU-minutes.", "A calculation may also rest on runs that weren't added for it."]}}